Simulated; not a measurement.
{"formula": "Sn2SbAs", "space_group": "R3m", "property": "Mössbauer parameters", "of": {"nucleus": "119Sn"}, "method": {"name": "r²SCAN+rVV10", "program": "dft", "known_error": "In our tests its isomer shifts missed 27 measured ones by 0.12 mm/s on average, and its splittings were typically a quarter off, and too large for tin(II)."}, "notes": ["The parameters are for atoms at rest. Velocities are for the γ ray of 23.87 keV. The splitting has the sign of eQVzz, for the excited level's tabulated quadrupole moment Q of −132 mb (Stone, IAEA, INDC(NDS)-0833, 2021). A site's number counts its element's sites in the structure's order.", "The isomer shift is against CaSnO₃ or SnO₂, from the density at the nucleus by a straight line that is fitted to the measured shifts of 27 sites. How well it ranks similar crystals hasn't been tested.", "Spin–orbit coupling is left out, which can move the gradients at and beside Sn and Sb. In our tests it moved some heavy elements' by next to nothing, and Bi's in Bi₂Se₃ by over half."], "values": {"sites": {"Sn1": {"isomer_shift_mm_per_s": 2.49, "quadrupole_splitting_mm_per_s": 0.01, "Vzz_1e21_V_per_m2": -0.169, "asymmetry": 0, "Vzz_axis": "along c"}, "Sn2": {"isomer_shift_mm_per_s": 2.72, "quadrupole_splitting_mm_per_s": 0.18, "Vzz_1e21_V_per_m2": -2.21, "asymmetry": 0, "Vzz_axis": "along c"}}, "mean_isomer_shift_mm_per_s": 2.6}, "structure": {"cell": {"a": 4.049, "c": 22.082}, "sites": [["Sn", "3a", 0, 0, 0], ["Sn", "3a", 0, 0, 0.1804], ["Sb", "3a", 0, 0, 0.4219], ["As", "3a", 0, 0, 0.5932]], "relaxed_in": "r²SCAN+rVV10", "starting_structure": "a calculated one from the Alexandria database"}, "ground_state": {"method": "r²SCAN+rVV10", "program": "dft", "energy_above_hull_meV_per_atom": 89, "magnetic_order": "none"}, "notes_on_the_results": {"notes": ["At Sn2, a coarser mesh of k-points changes the quadrupole splitting by 0.01 mm/s.", "By Löwdin's projections, Sn1's valence shell holds 1.57 s and 2.23 p electrons, of which the p orbital along the axis of Vzz holds 0.74 electrons, and the two across it 0.74 each on average; Sn2's valence shell holds 1.65 s and 2.16 p electrons, of which the p orbital along the axis of Vzz holds 0.73 electrons, and the two across it 0.71 each on average. These counts move charge from anions to cations, so they compare only between sites with like neighbours, and to about 0.03 electron. In our tests an imbalance of under 0.2 electron followed the gradient poorly. In a few test crystals an s electron was worth about +3.6 mm/s of shift, and a p electron −0.4."]}, "run_times": {"this_property": ["r²SCAN+rVV10 single point with electric field gradients, 2 runs (4 atoms): 18 s (4,000 k-points) and 31 s (10,800 k-points) on 16 vCPUs (AMD EPYC).", "r²SCAN+rVV10 single point (4 atoms, 2,048 k-points): 35 s on 4 vCPUs (AMD EPYC).", "Together these used 15 vCPU-minutes."]}}